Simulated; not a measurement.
{"material": "amorphous SiO₂/largely crystalline HfO₂ with an oxide layer of 75% Y and 25% Ge", "family": "dipole layers between amorphous silica and largely crystalline hafnia", "design": {"dopant": "Y", "codopant": "Ge", "share": 25}, "added_cations_1e14_per_cm2": {"Ge": 1.81, "Y": 5.44}, "method": "Learned potentials made this structure. NEP89 quenched the two films, and PET-MAD relaxed them, and then, with every mass set to 25 u, melted the middle of the stack at 5000 K, held it at 3200 K for 4.5 ps, cooled it to 1400 K in 9 ps and then to 100 K, and relaxed it. r²SCAN at 500 eV (PAW, Γ point, dipole correction) then relaxed it for up to 12 steps, towards 0.12 eV/Å. Atoms tagged 0 stayed where the potentials put them, and those tagged 2 moved as one body. The undoped stacks' and crystalline oxides' values were calculated beforehand in the DFT code, with the same PAW files. A threshold shift is the vacuum step of a blank, which is the same stack with a layer of HfO₂, less this stack's.", "check_against_measurements": "This method missed its check: for six elements, differences between mean shifts were 0.32 V off, where 0.25 was allowed and predicting no change gives 0.44. That supports a large change's direction, and not its size. The other quantities are unchecked. No measured shift was compared for Ge. Measured with Y alone, in other stacks: −0.14 V for 0.1 nm of its oxide, and −0.22 V for 0.7 nm (Zheng et al., IEEE Transactions on Electron Devices, 2022).", "limits": "There is no silicon channel, gate metal or fixed charge, and the layer was put at the interface by hand. The potentials have no explicit long-range electrostatics. PET-MAD's energies favour large dipoles more than r²SCAN's do, so it probably exaggerates differences between layers. The slab's free faces can set its gap. The melt's height is fixed by an assumed volume for each oxide, which the added thickness mostly repeats.", "note": "This is one small glass. Its step scatters from glass to glass by 0.6 to 1.2 V, depending on the layer, so only the mean of many is a prediction. A state's shares are as the DFT code divides it among the atoms, and another division would give other shares.", "zero_of_the_shifts": "The blank only adds HfO₂ to HfO₂, which should shift nothing, yet its vacuum step lies 0.26 ± 0.05 V from that of the stack with no layer, for an unknown cause. So the zero of these shifts is unsure by about that much, and those from the blank were mostly more negative than the measured ones.", "threshold_shift_of_all_cells_V": {"mean": -0.322, "standard_error": 0.075, "cells": 128, "mean_from_the_stack_with_no_layer": -0.057}, "r2SCAN": {"vacuum_step_hafnia_less_silica_eV": 0.478, "slab_gap_eV": 3.576, "highest_filled_state_shares": {"O": 0.95, "Si": 0.0, "Hf": 0.05, "Y": 0.0, "Ge": 0.0}, "lowest_empty_state_shares": {"O": 0.67, "Si": 0.21, "Hf": 0.04, "Y": 0.08, "Ge": 0.01}, "threshold_shift_V": -2.333, "largest_force_left_eV_per_angstrom": 0.047, "dopants": {"Ge": {"effective_coordination_number": 3.74, "oxygen_bond_angstrom": 1.748, "share_of_its_oxygens_on_Si": 0.25, "share_of_its_oxygens_on_Hf": 0.38}, "Y": {"effective_coordination_number": 5.25, "oxygen_bond_angstrom": 2.255, "share_of_its_oxygens_on_Si": 0.44, "share_of_its_oxygens_on_Hf": 0.63}}, "Si_O_Si_bridges": 40, "oxygens_on_one_Si": 16, "O_O_bonds": 0}, "structure_from_the_learned_potentials": {"cell_angstrom": [10.5, 10.5, 29.0], "elements": "O O O O O O O O O O Si O O Si O Si O Si Si Si O O Si O Si Si O O O O O O O O O Si Si Si Si O O O O Si Si Si Si O O O O O O Si O Si Si Si O Si Si O O O Si O O O O O O O Hf O O Hf O O O Hf Hf O Hf O Hf Hf Hf Hf O Hf O O Hf O O O Hf Hf Hf O O O O O O O O O O O O Hf Hf O Hf Hf O O O Hf O O Hf O O O O O Hf O O O O O O Hf O O Hf O O O O Hf O O Y Ge O O Ge O O Y O Y O O O O O Y Y Y O", "tags": "000000101001100110010111001110000001011111110011010100101011101010111111111211222211112211212122112222211112221211221211111121212122122122112222111111111111111111111", "positions_angstrom": [[5.554, 1.892, 6.113], [6.562, 4.452, 5.605], [10.26, 9.547, 7.55], [0.335, 1.472, 8.669], [4.855, 10.169, 7.477], [3.696, 0.195, 5.137], [7.9, 3.482, 9.447], [0.95, 10.071, 5.224], [9.463, 8.901, 12.274], [6.982, 8.707, 7.578], [5.445, 3.518, 6.407], [7.364, 8.089, 14.093], [4.367, 0.785, 11.449], [2.313, 3.588, 6.041], [0.058, 5.784, 7.816], [3.579, 7.007, 9.395], [6.558, 4.806, 17.743], [0.138, 5.9, 6.201], [1.889, 1.726, 8.273], [4.253, 6.918, 12.218], [4.656, 7.613, 8.382], [2.072, 7.144, 8.798], [8.801, 8.652, 13.867], [5.865, 6.931, 12.014], [2.177, 0.62, 5.597], [10.296, 10.442, 8.879], [5.767, 2.908, 15.909], [1.869, 1.057, 12.075], [8.995, 2.181, 11.413], [8.821, 9.131, 5.52], [3.919, 3.954, 5.949], [5.776, 3.847, 7.997], [0.394, 7.495, 5.852], [2.238, 0.575, 7.205], [6.264, 9.827, 5.337], [5.825, 0.13, 11.09], [7.304, 8.705, 5.965], [3.056, 1.576, 11.073], [0.822, 6.183, 9.225], [8.321, 5.78, 11.855], [8.745, 0.623, 9.231], [6.506, 5.699, 9.974], [3.598, 7.654, 10.903], [2.961, 4.711, 10.769], [7.601, 5.665, 6.047], [6.919, 4.729, 8.801], [8.085, 1.907, 10.015], [6.383, 10.046, 12.436], [7.612, 5.646, 7.67], [3.84, 5.402, 9.587], [9.173, 5.46, 5.6], [10.036, 3.815, 13.752], [2.057, 3.175, 7.588], [10.387, 9.056, 6.008], [10.481, 9.524, 10.184], [5.102, 0.3, 5.993], [7.17, 6.636, 11.123], [5.566, 8.991, 8.343], [1.423, 4.995, 10.23], [0.104, 4.341, 15.195], [5.685, 1.491, 16.759], [7.103, 7.134, 5.51], [4.009, 7.412, 13.699], [1.957, 2.213, 5.174], [9.527, 8.262, 10.772], [1.336, 4.87, 5.691], [5.692, 9.535, 9.855], [7.967, 7.916, 10.459], [3.216, 3.183, 11.117], [10.347, 6.985, 10.239], [2.76, 1.303, 9.524], [6.622, 1.425, 10.456], [3.016, 5.503, 19.79], [1.759, 1.333, 17.725], [4.81, 7.073, 20.146], [1.355, 7.283, 22.331], [8.98, 8.567, 16.729], [6.713, 7.485, 18.384], [8.354, 5.918, 23.807], [10.105, 4.618, 23.436], [4.857, 2.034, 22.334], [4.857, 5.915, 23.803], [8.555, 8.323, 18.702], [8.308, 4.597, 19.609], [1.475, 8.147, 18.566], [8.523, 3.934, 12.478], [6.603, 9.867, 23.433], [6.608, 4.622, 23.434], [9.526, 1.338, 17.678], [4.783, 8.271, 18.373], [6.603, 8.394, 22.041], [2.701, 4.073, 18.023], [1.354, 2.032, 22.335], [1.365, 1.542, 20.182], [1.354, 8.723, 23.856], [8.353, 0.665, 23.81], [4.723, 4.003, 17.417], [9.979, 0.84, 19.589], [10.103, 9.869, 23.434], [3.106, 3.144, 22.049], [10.105, 3.144, 22.048], [8.352, 8.724, 23.853], [4.858, 3.474, 23.86], [5.404, 10.047, 18.919], [8.443, 7.024, 20.242], [3.057, 6.823, 18.122], [1.41, 4.512, 20.288], [4.851, 0.665, 23.806], [10.105, 8.394, 22.044], [3.105, 8.395, 22.044], [6.826, 1.767, 17.926], [8.354, 7.282, 22.328], [10.182, 5.374, 19.832], [4.192, 5.05, 15.787], [4.854, 7.283, 22.329], [3.106, 4.618, 23.436], [0.016, 9.518, 18.779], [1.356, 5.914, 23.804], [8.38, 1.958, 20.196], [6.598, 5.767, 19.593], [10.434, 3.775, 18.4], [3.572, 5.386, 12.167], [10.069, 6.925, 16.14], [1.383, 7.057, 20.224], [8.356, 3.475, 23.86], [0.821, 3.096, 15.924], [10.102, 5.866, 21.848], [4.627, 8.197, 16.412], [8.355, 2.032, 22.336], [4.816, 1.783, 20.235], [1.354, 3.472, 23.863], [3.097, 0.616, 21.849], [0.927, 0.714, 14.465], [3.105, 5.867, 21.849], [10.1, 0.616, 21.85], [3.164, 0.94, 19.321], [4.854, 8.723, 23.857], [6.602, 0.617, 21.849], [6.615, 0.854, 19.756], [8.183, 9.997, 19.646], [1.352, 0.664, 23.808], [6.606, 5.866, 21.846], [6.608, 3.145, 22.046], [3.103, 9.87, 23.434], [6.826, 3.656, 13.182], [3.434, 9.964, 14.133], [5.513, 9.226, 14.416], [2.584, 0.891, 13.907], [9.307, 4.933, 16.047], [9.939, 7.616, 14.326], [1.33, 3.034, 17.62], [4.302, 1.872, 17.608], [10.182, 6.78, 18.273], [10.398, 10.385, 16.33], [5.897, 0.224, 15.888], [10.182, 0.576, 12.673], [1.087, 5.652, 15.277], [9.107, 10.194, 14.367], [1.215, 8.198, 16.508], [3.356, 2.41, 14.01], [4.803, 4.597, 19.465], [4.865, 3.822, 14.089], [3.046, 6.934, 15.662], [8.345, 3.424, 17.729], [2.936, 9.474, 18.93]]}, "structure_after_r2SCAN": {"cell_angstrom": [10.5, 10.5, 29.0], "elements": "O O O O O O O O O O Si O O Si O Si O Si Si Si O O Si O Si Si O O O O O O O O O Si Si Si Si O O O O Si Si Si Si O O O O O O Si O Si Si Si O Si Si O O O Si O O O O O O O Hf O O Hf O O O Hf Hf O Hf O Hf Hf Hf Hf O Hf O O Hf O O O Hf Hf Hf O O O O O O O O O O O O Hf Hf O Hf Hf O O O Hf O O Hf O O O O O Hf O O O O O O Hf O O Hf O O O O Hf O O Y Ge O O Ge O O Y O Y O O O O O Y Y Y O", "tags": "000000101001100110010111001110000001011111110011010100101011101010111111111211222211112211212122112222211112221211221211111121212122122122112222111111111111111111111", "positions_angstrom": [[5.554, 1.892, 6.113], [6.562, 4.452, 5.605], [10.26, 9.547, 7.55], [0.335, 1.472, 8.669], [4.855, 10.169, 7.477], [3.696, 0.195, 5.137], [7.918, 3.483, 9.418], [0.95, 10.071, 5.224], [9.544, 8.872, 12.274], [6.982, 8.707, 7.578], [5.445, 3.518, 6.407], [7.459, 8.015, 14.007], [4.41, 0.806, 11.404], [2.313, 3.588, 6.041], [0.058, 5.784, 7.816], [3.572, 7.009, 9.385], [6.767, 4.684, 17.701], [0.138, 5.9, 6.201], [1.889, 1.726, 8.273], [4.256, 6.907, 12.198], [4.656, 7.613, 8.382], [2.07, 7.158, 8.776], [8.912, 8.561, 13.864], [5.871, 6.906, 12.009], [2.177, 0.62, 5.597], [10.296, 10.442, 8.879], [5.938, 2.765, 15.842], [1.918, 1.044, 12.06], [9.07, 2.164, 11.355], [8.821, 9.131, 5.52], [3.919, 3.954, 5.949], [5.776, 3.847, 7.997], [0.394, 7.495, 5.852], [2.238, 0.575, 7.205], [6.264, 9.827, 5.337], [5.863, 0.136, 11.074], [7.304, 8.705, 5.965], [3.082, 1.569, 11.046], [0.828, 6.195, 9.214], [8.352, 5.766, 11.842], [8.743, 0.616, 9.187], [6.523, 5.7, 9.975], [3.607, 7.655, 10.884], [2.967, 4.711, 10.738], [7.601, 5.665, 6.047], [6.919, 4.729, 8.801], [8.118, 1.907, 9.995], [6.429, 10.046, 12.409], [7.612, 5.646, 7.67], [3.832, 5.403, 9.545], [9.173, 5.46, 5.6], [10.204, 3.707, 13.697], [2.057, 3.175, 7.588], [10.387, 9.056, 6.008], [10.485, 9.525, 10.175], [5.102, 0.3, 5.993], [7.193, 6.629, 11.138], [5.566, 8.991, 8.343], [1.423, 5.005, 10.208], [0.292, 4.234, 15.143], [5.892, 1.361, 16.719], [7.103, 7.134, 5.51], [4.004, 7.426, 13.663], [1.957, 2.213, 5.174], [9.541, 8.261, 10.774], [1.336, 4.87, 5.691], [5.711, 9.541, 9.843], [7.976, 7.922, 10.479], [3.207, 3.178, 11.036], [10.344, 6.989, 10.211], [2.765, 1.27, 9.504], [6.658, 1.43, 10.441], [3.223, 5.414, 19.748], [1.968, 1.223, 17.663], [5.012, 6.987, 20.08], [1.567, 7.2, 22.271], [9.162, 8.452, 16.656], [6.909, 7.381, 18.318], [8.567, 5.835, 23.747], [10.318, 4.536, 23.376], [5.07, 1.951, 22.274], [5.07, 5.832, 23.744], [8.745, 8.224, 18.637], [8.519, 4.521, 19.578], [1.674, 8.047, 18.499], [8.692, 3.924, 12.432], [6.816, 9.784, 23.373], [6.82, 4.539, 23.374], [9.731, 1.258, 17.642], [4.98, 8.178, 18.317], [6.816, 8.312, 21.982], [2.916, 3.952, 17.969], [1.566, 1.95, 22.276], [1.574, 1.438, 20.115], [1.566, 8.64, 23.796], [8.565, 0.582, 23.751], [4.935, 3.874, 17.394], [10.18, 0.728, 19.555], [10.315, 9.786, 23.374], [3.318, 3.061, 21.99], [10.318, 3.062, 21.988], [8.564, 8.641, 23.794], [5.071, 3.392, 23.801], [5.61, 9.953, 18.844], [8.656, 6.947, 20.176], [3.249, 6.725, 18.06], [1.625, 4.428, 20.243], [5.064, 0.582, 23.746], [10.318, 8.311, 21.984], [3.317, 8.313, 21.984], [7.012, 1.69, 17.886], [8.567, 7.2, 22.269], [10.402, 5.292, 19.788], [4.424, 4.947, 15.762], [5.066, 7.2, 22.27], [3.318, 4.536, 23.376], [0.216, 9.43, 18.683], [1.568, 5.831, 23.745], [8.585, 1.866, 20.121], [6.805, 5.672, 19.541], [10.656, 3.698, 18.35], [3.576, 5.384, 12.119], [10.258, 6.82, 16.084], [1.574, 6.966, 20.154], [8.568, 3.393, 23.801], [1.023, 3.0, 15.872], [10.315, 5.783, 21.789], [4.794, 8.109, 16.351], [8.568, 1.949, 22.276], [5.026, 1.686, 20.17], [1.567, 3.389, 23.804], [3.31, 0.534, 21.79], [1.045, 0.655, 14.45], [3.317, 5.785, 21.79], [10.313, 0.533, 21.791], [3.375, 0.827, 19.271], [5.067, 8.64, 23.797], [6.814, 0.534, 21.79], [6.82, 0.748, 19.71], [8.392, 9.893, 19.595], [1.564, 0.581, 23.748], [6.819, 5.784, 21.786], [6.82, 3.062, 21.987], [3.316, 9.787, 23.374], [7.046, 3.563, 13.18], [3.62, 10.065, 14.136], [5.616, 9.158, 14.393], [2.684, 0.926, 13.885], [9.501, 4.82, 15.996], [10.03, 7.478, 14.26], [1.531, 2.923, 17.574], [4.5, 1.735, 17.548], [10.378, 6.686, 18.205], [10.581, 10.289, 16.326], [6.17, 0.092, 15.867], [10.248, 0.558, 12.716], [1.268, 5.547, 15.187], [9.246, 10.088, 14.383], [1.403, 8.076, 16.437], [3.427, 2.465, 13.901], [5.012, 4.506, 19.422], [5.074, 3.726, 14.09], [3.226, 6.793, 15.663], [8.562, 3.316, 17.733], [3.135, 9.364, 18.875]]}, "run_times": ["melt and quench of 2 cells with the learned potential PET-MAD, 64 runs (165 atoms): 2,286 to 6,324 s each on 4 vCPUs (AMD EPYC, Intel Xeon).", "r²SCAN relaxation, 128 runs (165 atoms): 93 to 1,275 s each on 16 vCPUs (AMD EPYC, Intel Xeon).", "HSE06 single point, 4 runs (165 atoms): 415 to 929 s each on 16 vCPUs (AMD EPYC, Intel Xeon)."]}